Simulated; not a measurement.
{"material": "amorphous SiO₂/largely crystalline HfO₂ with an oxide layer of 75% Th and 25% Mg", "family": "dipole layers between amorphous silica and largely crystalline hafnia", "design": {"dopant": "Th", "codopant": "Mg", "share": 25}, "added_cations_1e14_per_cm2": {"Mg": 1.81, "Th": 5.44}, "method": "Learned potentials made this structure. NEP89 quenched the two films, and PET-MAD relaxed them, and then, with every mass set to 25 u, melted the middle of the stack at 5000 K, held it at 3200 K for 4.5 ps, cooled it to 1400 K in 9 ps and then to 100 K, and relaxed it. r²SCAN at 500 eV (PAW, Γ point, dipole correction) then relaxed it for up to 12 steps, towards 0.12 eV/Å. Atoms tagged 0 stayed where the potentials put them, and those tagged 2 moved as one body. The undoped stacks' and crystalline oxides' values were calculated beforehand in the DFT code, with the same PAW files. A threshold shift is the vacuum step of a blank, which is the same stack with a layer of HfO₂, less this stack's.", "check_against_measurements": "This method missed its check: for six elements, differences between mean shifts were 0.32 V off, where 0.25 was allowed and predicting no change gives 0.44. That supports a large change's direction, and not its size. The other quantities are unchecked. No measured shift was compared for Th.", "limits": "There is no silicon channel, gate metal or fixed charge, and the layer was put at the interface by hand. The potentials have no explicit long-range electrostatics. PET-MAD's energies favour large dipoles more than r²SCAN's do, so it probably exaggerates differences between layers. The slab's free faces can set its gap. The melt's height is fixed by an assumed volume for each oxide, which the added thickness mostly repeats.", "note": "This is one small glass. Its step scatters from glass to glass by 0.6 to 1.2 V, depending on the layer, so only the mean of many is a prediction. A state's shares are as the DFT code divides it among the atoms, and another division would give other shares.", "zero_of_the_shifts": "The blank only adds HfO₂ to HfO₂, which should shift nothing, yet its vacuum step lies 0.26 ± 0.05 V from that of the stack with no layer, for an unknown cause. So the zero of these shifts is unsure by about that much, and those from the blank were mostly more negative than the measured ones.", "threshold_shift_of_all_cells_V": {"mean": -0.426, "standard_error": 0.066, "cells": 126, "mean_from_the_stack_with_no_layer": -0.151}, "r2SCAN": {"vacuum_step_hafnia_less_silica_eV": -0.84, "slab_gap_eV": 4.351, "highest_filled_state_shares": {"Si": 0.0, "O": 0.91, "Hf": 0.03, "Th": 0.05, "Mg": 0.0}, "lowest_empty_state_shares": {"Si": 0.0, "O": 0.4, "Hf": 0.6, "Th": 0.0, "Mg": 0.0}, "threshold_shift_V": -1.252, "largest_force_left_eV_per_angstrom": 0.116, "dopants": {"Mg": {"effective_coordination_number": 4.08, "oxygen_bond_angstrom": 1.997, "share_of_its_oxygens_on_Si": 0.56, "share_of_its_oxygens_on_Hf": 0.33}, "Th": {"effective_coordination_number": 5.89, "oxygen_bond_angstrom": 2.361, "share_of_its_oxygens_on_Si": 0.5, "share_of_its_oxygens_on_Hf": 0.46}}, "Si_O_Si_bridges": 41, "oxygens_on_one_Si": 14, "O_O_bonds": 0}, "structure_from_the_learned_potentials": {"cell_angstrom": [10.5, 10.5, 29.0], "elements": "Si O Si Si Si O O O O Si O O Si O O O O O Si O O Si O O Si Si O Si O Si O O O O Si O O Si O Si O O O Si Si O Si Si Si O Si O O O Si O O O O O O O O Si O O O O O Si O O O Hf Hf Hf Hf Hf Hf O Hf O Hf O O O O O Hf Hf O O O O Hf O O O Hf O O O O O Hf O O O O Hf Hf Hf Hf O O O O O O O O Hf O Hf O O O Hf O O O O Hf O O O O Hf O Hf O O Hf O Th O O O O O Th O Th O O Mg Th O Th Th O O O O O Mg", "tags": "1111011000111011111000110010011000100100011110010011110001100100001101111212212111112121222112222111121212112122121122111121122111221122222212221111111111111111111111", "positions_angstrom": [[8.67, 2.148, 11.037], [6.057, 7.721, 9.501], [6.236, 7.119, 12.97], [2.64, 7.897, 9.36], [8.864, 7.868, 6.353], [2.18, 2.569, 12.874], [0.394, 4.293, 12.327], [5.533, 2.681, 6.691], [7.373, 4.471, 6.051], [2.384, 2.802, 8.906], [7.391, 3.517, 13.761], [9.041, 3.67, 10.418], [4.52, 4.851, 11.738], [10.433, 10.126, 8.581], [3.281, 9.39, 9.332], [8.752, 1.185, 9.77], [7.974, 8.795, 10.297], [3.329, 1.591, 9.649], [7.678, 7.488, 9.311], [9.747, 3.645, 5.402], [7.304, 3.575, 8.495], [9.928, 2.061, 5.782], [4.894, 6.177, 12.633], [9.214, 9.694, 13.997], [4.35, 5.27, 8.811], [6.373, 3.944, 7.201], [9.567, 1.493, 12.241], [0.784, 9.171, 7.569], [3.167, 4.187, 8.691], [1.104, 8.239, 12.145], [10.277, 7.362, 12.37], [6.188, 0.344, 5.672], [8.029, 0.079, 7.517], [1.421, 7.861, 8.255], [1.718, 3.619, 11.695], [2.064, 2.247, 7.443], [4.922, 0.519, 8.024], [6.388, 2.628, 12.898], [10.311, 8.581, 6.432], [8.949, 4.845, 6.183], [3.718, 6.763, 8.89], [1.994, 7.776, 10.849], [6.031, 7.717, 14.454], [8.531, 4.496, 9.089], [4.189, 0.227, 9.401], [1.906, 10.106, 6.886], [2.13, 1.106, 6.31], [3.522, 4.657, 16.121], [5.07, 1.144, 6.524], [5.334, 5.141, 7.542], [6.325, 8.961, 10.581], [6.074, 8.474, 12.082], [5.445, 10.306, 10.386], [8.179, 5.98, 9.745], [7.746, 10.481, 5.911], [3.649, 1.097, 5.726], [9.071, 6.394, 5.678], [5.13, 4.976, 10.225], [5.058, 3.514, 12.494], [9.815, 1.931, 7.411], [0.899, 1.515, 5.311], [7.142, 2.21, 11.521], [9.45, 4.824, 7.74], [9.256, 0.728, 8.35], [8.181, 7.773, 7.838], [7.981, 8.925, 5.472], [2.919, 4.724, 11.571], [4.489, 3.359, 15.79], [8.751, 1.072, 5.194], [10.191, 0.217, 13.148], [7.551, 6.22, 12.917], [1.363, 3.077, 10.153], [1.622, 1.243, 20.113], [6.93, 9.23, 23.376], [5.357, 7.744, 18.409], [8.68, 6.646, 22.278], [5.177, 1.394, 22.275], [3.403, 5.226, 19.6], [5.178, 6.644, 22.279], [6.901, 6.397, 18.159], [6.911, 5.036, 19.654], [8.504, 3.798, 19.502], [8.632, 2.545, 17.672], [10.423, 6.29, 18.044], [1.676, 0.025, 23.746], [5.136, 3.996, 19.289], [10.433, 5.238, 21.798], [1.61, 6.455, 20.097], [10.429, 9.233, 23.377], [1.678, 6.644, 22.282], [10.425, 10.487, 21.793], [5.189, 1.23, 20.252], [9.122, 3.367, 15.898], [3.426, 10.482, 21.791], [10.429, 3.981, 23.379], [6.93, 2.508, 21.987], [1.676, 2.831, 23.803], [4.984, 9.321, 19.58], [8.747, 7.582, 18.105], [1.767, 7.714, 16.325], [8.676, 6.354, 20.073], [8.68, 8.082, 23.804], [10.445, 3.628, 18.041], [5.178, 0.023, 23.748], [6.809, 0.069, 19.697], [10.43, 7.763, 21.987], [3.508, 1.628, 18.303], [6.955, 3.782, 17.23], [8.676, 0.024, 23.752], [3.477, 0.188, 19.705], [8.68, 1.395, 22.277], [3.429, 9.231, 23.376], [0.032, 10.469, 19.619], [1.678, 8.084, 23.806], [8.407, 6.935, 16.144], [7.298, 8.976, 18.539], [6.93, 10.481, 21.792], [3.428, 7.757, 21.99], [10.47, 1.097, 17.899], [10.168, 8.579, 19.292], [5.187, 1.024, 16.329], [5.267, 2.595, 17.682], [10.428, 2.515, 21.984], [1.649, 2.573, 18.186], [2.022, 9.509, 18.929], [6.929, 7.757, 21.988], [8.675, 5.273, 23.749], [1.463, 7.671, 18.352], [8.721, 0.79, 20.097], [9.854, 8.868, 16.752], [5.178, 2.831, 23.801], [3.425, 5.23, 21.796], [10.361, 4.965, 19.606], [5.208, 6.407, 20.179], [6.926, 5.231, 21.793], [3.428, 2.508, 21.988], [5.176, 5.272, 23.751], [3.427, 3.979, 23.379], [8.68, 2.832, 23.805], [1.676, 1.396, 22.273], [1.758, 3.942, 19.778], [5.179, 8.082, 23.802], [6.929, 3.979, 23.377], [1.678, 5.274, 23.758], [7.519, 5.062, 15.347], [6.863, 1.574, 18.399], [0.676, 9.845, 12.157], [1.9, 2.321, 16.126], [0.426, 0.972, 14.411], [1.894, 8.001, 13.56], [3.537, 1.543, 14.588], [8.126, 0.841, 16.281], [6.529, 10.158, 15.356], [5.101, 8.7, 16.698], [3.438, 6.936, 18.393], [9.391, 5.645, 12.351], [3.679, 7.758, 15.053], [9.704, 5.455, 14.392], [0.466, 3.477, 14.603], [10.287, 7.623, 14.926], [4.582, 5.879, 16.048], [3.028, 4.305, 17.66], [2.28, 4.89, 15.113], [4.01, 9.951, 14.513], [5.818, 1.334, 13.691], [9.958, 0.211, 16.072]]}, "structure_after_r2SCAN": {"cell_angstrom": [10.5, 10.5, 29.0], "elements": "Si O Si Si Si O O O O Si O O Si O O O O O Si O O Si O O Si Si O Si O Si O O O O Si O O Si O Si O O O Si Si O Si Si Si O Si O O O Si O O O O O O O O Si O O O O O Si O O O Hf Hf Hf Hf Hf Hf O Hf O Hf O O O O O Hf Hf O O O O Hf O O O Hf O O O O O Hf O O O O Hf Hf Hf Hf O O O O O O O O Hf O Hf O O O Hf O O O O Hf O O O O Hf O Hf O O Hf O Th O O O O O Th O Th O O Mg Th O Th Th O O O O O Mg", "tags": "1111011000111011111000110010011000100100011110010011110001100100001101111212212111112121222112222111121212112122121122111121122111221122222212221111111111111111111111", "positions_angstrom": [[8.637, 2.208, 11.0], [6.022, 7.774, 9.404], [6.192, 7.027, 12.761], [2.657, 7.909, 9.328], [8.864, 7.868, 6.353], [2.097, 2.569, 12.773], [0.319, 4.312, 12.268], [5.533, 2.681, 6.691], [7.373, 4.471, 6.051], [2.384, 2.802, 8.906], [7.005, 3.784, 13.752], [9.055, 3.704, 10.379], [4.41, 4.793, 11.671], [10.433, 10.126, 8.581], [3.3, 9.4, 9.304], [8.72, 1.208, 9.758], [7.913, 8.792, 10.327], [3.322, 1.604, 9.659], [7.644, 7.508, 9.301], [9.747, 3.645, 5.402], [7.304, 3.575, 8.495], [9.928, 2.061, 5.782], [4.798, 6.101, 12.58], [9.19, 9.717, 13.875], [4.35, 5.27, 8.811], [6.373, 3.944, 7.201], [9.508, 1.563, 12.222], [0.784, 9.171, 7.569], [3.167, 4.187, 8.691], [1.016, 8.304, 11.987], [10.229, 7.377, 12.192], [6.188, 0.344, 5.672], [8.029, 0.079, 7.517], [1.421, 7.861, 8.255], [1.635, 3.628, 11.63], [2.064, 2.247, 7.443], [4.922, 0.519, 8.024], [6.272, 2.704, 12.848], [10.311, 8.581, 6.432], [8.949, 4.845, 6.183], [3.718, 6.763, 8.89], [1.996, 7.795, 10.795], [6.104, 7.492, 14.302], [8.516, 4.518, 9.071], [4.184, 0.248, 9.399], [1.906, 10.106, 6.886], [2.13, 1.106, 6.31], [3.469, 4.67, 15.893], [5.07, 1.144, 6.524], [5.334, 5.141, 7.542], [6.26, 8.971, 10.537], [5.861, 8.427, 11.989], [5.443, 10.36, 10.383], [8.132, 5.994, 9.694], [7.746, 10.481, 5.911], [3.649, 1.097, 5.726], [9.071, 6.394, 5.678], [5.123, 4.957, 10.212], [4.849, 3.392, 12.362], [9.815, 1.931, 7.411], [0.899, 1.515, 5.311], [7.127, 2.36, 11.508], [9.45, 4.824, 7.74], [9.256, 0.728, 8.35], [8.181, 7.773, 7.838], [7.981, 8.925, 5.472], [2.815, 4.754, 11.466], [4.402, 3.336, 15.625], [8.751, 1.072, 5.194], [10.16, 0.246, 13.032], [7.5, 6.212, 12.48], [1.303, 3.068, 10.094], [1.534, 1.297, 19.815], [6.827, 9.276, 23.044], [5.255, 7.771, 18.121], [8.577, 6.692, 21.945], [5.075, 1.44, 21.942], [3.286, 5.31, 19.293], [5.075, 6.69, 21.946], [6.84, 6.445, 17.788], [6.816, 5.017, 19.253], [8.492, 3.85, 19.246], [8.578, 2.563, 17.412], [10.305, 6.357, 17.691], [1.574, 0.071, 23.413], [4.982, 4.029, 19.062], [10.33, 5.284, 21.466], [1.476, 6.53, 19.759], [10.326, 9.279, 23.045], [1.575, 6.69, 21.949], [10.323, 10.533, 21.46], [5.089, 1.291, 19.895], [8.886, 3.401, 15.648], [3.324, 10.528, 21.458], [10.326, 4.027, 23.046], [6.827, 2.553, 21.654], [1.574, 2.877, 23.47], [4.89, 9.377, 19.249], [8.666, 7.672, 17.905], [1.824, 7.633, 16.02], [8.552, 6.415, 19.73], [8.577, 8.128, 23.472], [10.396, 3.746, 17.649], [5.075, 0.069, 23.415], [6.719, 0.116, 19.382], [10.327, 7.809, 21.654], [3.382, 1.677, 18.008], [6.837, 3.924, 17.188], [8.574, 0.07, 23.419], [3.372, 0.222, 19.383], [8.577, 1.441, 21.944], [3.326, 9.276, 23.043], [-0.06, 10.511, 19.328], [1.576, 8.13, 23.473], [8.316, 7.301, 15.883], [7.19, 9.07, 18.162], [6.828, 10.526, 21.459], [3.325, 7.803, 21.657], [10.387, 1.209, 17.649], [10.023, 8.625, 19.138], [5.132, 0.989, 16.169], [5.178, 2.594, 17.5], [10.326, 2.561, 21.652], [1.55, 2.642, 17.956], [1.889, 9.59, 18.612], [6.827, 7.803, 21.655], [8.573, 5.319, 23.416], [1.327, 7.772, 17.995], [8.624, 0.84, 19.783], [10.16, 8.899, 16.685], [5.076, 2.877, 23.469], [3.322, 5.276, 21.463], [10.278, 5.036, 19.276], [5.155, 6.446, 19.834], [6.824, 5.277, 21.461], [3.325, 2.554, 21.655], [5.074, 5.318, 23.419], [3.325, 4.025, 23.046], [8.578, 2.878, 23.472], [1.573, 1.442, 21.941], [1.631, 4.006, 19.522], [5.076, 8.128, 23.469], [6.826, 4.025, 23.044], [1.576, 5.32, 23.425], [7.307, 5.301, 15.328], [6.82, 1.636, 18.134], [0.566, 9.901, 11.946], [1.829, 2.407, 15.895], [0.458, 0.948, 14.276], [1.804, 8.134, 13.402], [3.484, 1.494, 14.424], [8.137, 0.816, 16.118], [6.5, 10.12, 15.214], [5.021, 8.654, 16.383], [3.335, 7.04, 18.138], [9.341, 5.668, 12.215], [3.676, 7.709, 14.729], [9.562, 5.529, 14.296], [0.355, 3.55, 14.551], [10.3, 7.619, 14.771], [4.593, 5.844, 15.859], [2.887, 4.4, 17.41], [2.275, 4.959, 14.842], [4.056, 9.898, 14.25], [5.833, 1.34, 13.594], [9.967, 0.199, 15.897]]}, "run_times": ["melt and quench of 2 cells with the learned potential PET-MAD, 64 runs (166 atoms): 3,061 to 6,061 s each on 4 vCPUs (AMD EPYC, Intel Xeon).", "r²SCAN relaxation, 127 runs (166 atoms): 162 to 914 s each on 16 vCPUs (AMD EPYC, Intel Xeon).", "HSE06 single point, 4 runs (166 atoms): 492 to 948 s each on 16 vCPUs (AMD EPYC, Intel Xeon)."]}